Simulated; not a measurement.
{"material": "amorphous Ti₀.₈Hf₀.₂O₂ on monolayer WS₂", "family": "amorphous insulators on monolayer channels", "design": {"channel": "WS2", "host": "Ti", "guest": "Hf", "share": 0.2, "nitrogen": 0}, "what": "one periodic stack of amorphous Ti₀.₈Hf₀.₂O₂ and monolayer WS₂, with two interfaces", "formula": "Hf8Ti32W12H8O84S24", "method": "A stack is periodic, with one perfect trigonal prismatic sheet of 12 formula units between the two faces of a film of the insulator. The film was melted and quenched alone by the learned potential PET-MAD, with every mass set to 25 u, and four hydrogens on each face, which extra anions balance (two H₂O in an oxide). Restraints kept it within 21 Å, the anions apart, and each hydrogen on an anion near its face. That potential, with D3's dispersion, laid the sheet on the film and set the stack's height. Then r²SCAN+rVV10 relaxed its atoms for up to about eight steps at Γ, and r²SCAN at one other k-point lined up the sheet and the film's middle by the potentials at their atoms. The insulator's edges are medians over 6 cells of the glass alone, which PET-MAD quenched and r²SCAN relaxed. They are from PBE0 with 1/ε∞ of exact exchange, in one snapshot of PET-MAD's zero-point and 300 K vibrations. The sheet is cut from the 2H crystal, as r²SCAN+rVV10 relaxes that. Its edges are the free sheet's in HSE06, each moved as spin–orbit coupling moves r²SCAN's. The code is our DFT code, but for the crystal, the spin–orbit shifts and the glass's ε∞, which are VASP's.", "check_against_measurements": {"summary": "This method failed its check, against 20 barriers for holes by photoemission on MoS₂ and WS₂ of one or more layers. A change of insulator was 1.31 eV off (root mean square), where 0.5 was allowed and predicting no change gives 1.28. The values were 1.0 eV off, and the worst, one each of TiO₂ and ZnO, 2.5 eV. Three changes of channel on silica were 0.95 eV off, against 0.57. Six conduction edges by internal photoemission were from 0.4 eV too low to 1.4 eV too high. These figures are from before hydrogen was tethered to the anions in the melt. The channel's gap, which the barrier for electrons subtracts, is unchecked, as are the density, the permittivity and the bonds.", "properties": {}}, "caveats": ["The barriers rest on the dipoles of the film's faces, which the potential and the assumed amount of hydrogen set, and the standard errors leave that out. The potential feels no long-range field, and nothing keeps a film unpolarised. So a stack's barriers are for the film's middle, between faces whose own can differ by 2 eV. An insulator that is grown on a sheet may meet it quite differently, and its screening of the sheet's gap isn't included.", "A stack has a gap if r²SCAN gives it over 0.3 eV at its one k-point. The others are averaged in, and the mean is unsound if they are the majority.", "By our own rule, a cell is partly crystallised if its cations' strongest Bragg peak is over half a perfect crystal's. Glassy ones have 0.15 to 0.4 of it, and some lie between.", "The hybrid's gaps of these glasses can miss those of real films by about 2 eV either way. Silica's is 9.9 eV against a measured 8.9 (Afanas'ev and Stesmans, 2000).", "The quick quench leaves defects in some films, such as molecules of water, or silicon with under four anions."], "this_stack": {"electron_barrier_ev": 0.342, "hole_barrier_ev": 2.374, "r2scan_gap_at_one_k_point_ev": 1.749}, "mean_of_all_stacks": {"electron_barrier_ev": 0.194, "hole_barrier_ev": 2.522, "percent_with_a_gap": 100.0}, "partly_crystallised": false, "strongest_bragg_peak_of_the_cations": 0.258, "closest_pair_across_without_hydrogen": {"atoms": "S–O", "angstrom": 2.88}, "hydrogens_on_no_anion": 0, "quench_ps": 14.4, "structure_from_learned_potential": {"lattice_angstrom": [[10.97, 0.0, 0.0], [-5.485, 9.5, 0.0], [0.0, 0.0, 24.613]], "sites_fractional": [["W", 0.1562, 0.6638, 0.0514], ["S", 0.8233, 0.3305, 0.9876], ["S", 0.8234, 0.3299, 0.1146], ["W", 0.3232, 0.9969, 0.051], ["S", 0.9896, 0.6635, 0.9878], ["S", 0.9898, 0.6636, 0.115], ["W", 0.157, 0.1634, 0.0505], ["S", 0.8231, 0.8295, 0.9883], ["S", 0.8231, 0.8303, 0.115], ["W", 0.3221, 0.4965, 0.0516], ["S", 0.9896, 0.1635, 0.9873], ["S", 0.9899, 0.1627, 0.1131], ["W", 0.489, 0.8303, 0.0518], ["S", 0.1567, 0.4972, 0.9877], ["S", 0.1554, 0.4966, 0.1147], ["W", 0.4895, 0.3306, 0.0508], ["S", 0.1566, 0.9963, 0.9875], ["S", 0.1572, 0.998, 0.1144], ["W", 0.6566, 0.6636, 0.0517], ["S", 0.3232, 0.3314, 0.9874], ["S", 0.3222, 0.3295, 0.1143], ["W", 0.8227, 0.9958, 0.051], ["S", 0.4883, 0.6635, 0.9892], ["S", 0.4893, 0.6635, 0.1151], ["W", 0.6566, 0.1642, 0.0509], ["S", 0.3236, 0.8303, 0.9879], ["S", 0.323, 0.8314, 0.115], ["W", 0.8235, 0.497, 0.0515], ["S", 0.4898, 0.1635, 0.9874], ["S", 0.4899, 0.1649, 0.1137], ["W", 0.9897, 0.8299, 0.0514], ["S", 0.6573, 0.4974, 0.9883], ["S", 0.656, 0.4966, 0.1148], ["W", 0.9897, 0.3306, 0.051], ["S", 0.6556, 0.996, 0.988], ["S", 0.6566, 0.9981, 0.1146], ["Ti", 0.0383, 0.3567, 0.7224], ["O", 0.8757, 0.3386, 0.6022], ["O", 0.3866, 0.6914, 0.7999], ["Ti", 0.3677, 0.2908, 0.4524], ["Ti", 0.7788, 0.9955, 0.718], ["O", 0.4768, 0.0711, 0.2286], ["Ti", 0.6692, 0.473, 0.7896], ["Ti", 0.8498, 0.8119, 0.6539], ["O", 0.1969, 0.282, 0.3078], ["O", 0.5504, 0.3747, 0.5114], ["Ti", 0.0436, 0.8856, 0.5346], ["O", 0.4364, 0.4611, 0.4106], ["Ti", 0.079, 0.0416, 0.7672], ["O", 0.5331, 0.9824, 0.4589], ["O", 0.6871, 0.2362, 0.3074], ["O", 0.6829, 0.4999, 0.7162], ["Ti", 0.6719, 0.339, 0.4671], ["O", 0.1053, 0.2568, 0.5985], ["O", 0.2887, 0.2103, 0.6492], ["O", 0.1819, 0.3261, 0.4426], ["O", 0.026, 0.2897, 0.2222], ["O", 0.0359, 0.8652, 0.39], ["O", 0.4123, 0.0241, 0.8358], ["O", 0.5427, 0.3076, 0.4116], ["O", 0.7615, 0.9426, 0.4612], ["O", 0.4624, 0.4154, 0.6047], ["O", 0.1643, 0.8174, 0.5247], ["O", 0.1735, 0.4376, 0.7755], ["O", 0.4175, 0.8288, 0.7214], ["O", 0.9678, 0.0663, 0.3835], ["O", 0.0719, 0.88, 0.7884], ["O", 0.672, 0.2846, 0.6639], ["O", 0.7773, 0.5874, 0.3749], ["O", 0.6991, 0.2399, 0.5221], ["O", 0.7113, 0.7999, 0.7117], ["Hf", 0.1371, 0.3453, 0.5231], ["Ti", 0.9264, 0.6609, 0.418], ["O", 0.6764, 0.0359, 0.7717], ["O", 0.6606, 0.995, 0.356], ["Ti", 0.5099, 0.6441, 0.843], ["O", 0.3763, 0.7561, 0.3401], ["O", 0.3615, 0.4717, 0.8531], ["O", 0.032, 0.5998, 0.5993], ["O", 0.8192, 0.5783, 0.8325], ["Ti", 0.2853, 0.6333, 0.7333], ["O", 0.6765, 0.6459, 0.6359], ["O", 0.3923, 0.4213, 0.7272], ["Ti", 0.6998, 0.2088, 0.7268], ["Hf", 0.5665, 0.8124, 0.5009], ["O", 0.1615, 0.036, 0.5822], ["O", 0.0452, 0.9579, 0.6953], ["Ti", 0.9252, 0.9362, 0.4393], ["O", 0.0462, 0.0299, 0.4903], ["O", 0.2198, 0.5004, 0.3555], ["O", 0.4896, 0.0873, 0.7333], ["O", 0.4953, 0.7445, 0.4244], ["O", 0.3677, 0.7716, 0.5186], ["Ti", 0.9183, 0.4694, 0.5479], ["Ti", 0.2228, 0.9756, 0.3662], ["O", 0.6621, 0.2927, 0.7867], ["Ti", 0.174, 0.6465, 0.3346], ["O", 0.1288, 0.1943, 0.8252], ["Ti", 0.4143, 0.9398, 0.6627], ["Ti", 0.1224, 0.2332, 0.3783], ["Ti", 0.4473, 0.1676, 0.7911], ["O", 0.9283, 0.6981, 0.6844], ["O", 0.5174, 0.3385, 0.291], ["O", 0.2797, 0.8789, 0.4189], ["Ti", 0.4863, 0.9136, 0.3853], ["O", 0.1505, 0.6802, 0.7424], ["O", 0.2749, 0.0849, 0.2974], ["Ti", 0.0973, 0.8092, 0.7228], ["O", 0.6693, 0.9987, 0.5485], ["O", 0.1077, 0.5459, 0.2737], ["O", 0.6273, 0.0205, 0.6647], ["O", 0.5998, 0.6638, 0.5281], ["Ti", 0.4905, 0.1621, 0.2919], ["O", 0.9023, 0.0164, 0.7705], ["Ti", 0.1001, 0.3735, 0.2864], ["Hf", 0.4828, 0.9119, 0.7966], ["O", 0.8417, 0.5, 0.4734], ["Hf", 0.2895, 0.4057, 0.6499], ["Ti", 0.2234, 0.6547, 0.5699], ["O", 0.8984, 0.4181, 0.7244], ["O", 0.86, 0.1914, 0.7053], ["O", 0.5598, 0.8468, 0.8627], ["O", 0.9029, 0.7687, 0.475], ["O", 0.7688, 0.5015, 0.5807], ["O", 0.4272, 0.6185, 0.6778], ["O", 0.2496, 0.1538, 0.3986], ["O", 0.9687, 0.2783, 0.3395], ["Ti", 0.7748, 0.1858, 0.3536], ["Ti", 0.0899, 0.107, 0.64], ["O", 0.329, 0.7821, 0.6213], ["Ti", 0.62, 0.5363, 0.5677], ["O", 0.1138, 0.236, 0.7023], ["O", 0.2743, 0.5175, 0.5763], ["O", 0.7537, 0.2321, 0.4233], ["Hf", 0.8417, 0.4905, 0.6603], ["Hf", 0.6829, 0.1533, 0.6017], ["O", 0.9313, 0.2151, 0.5053], ["O", 0.1603, 0.4894, 0.6759], ["O", 0.294, 0.2899, 0.5203], ["Ti", 0.3401, 0.9261, 0.4876], ["O", 0.3637, 0.1017, 0.4973], ["O", 0.8768, 0.9969, 0.6469], ["Ti", 0.4105, 0.6069, 0.3717], ["O", 0.6003, 0.6141, 0.7859], ["O", 0.0848, 0.5031, 0.5142], ["O", 0.4849, 0.3487, 0.8183], ["O", 0.9078, 0.8115, 0.585], ["O", 0.2512, 0.9252, 0.685], ["Hf", 0.5782, 0.4642, 0.3537], ["O", 0.6438, 0.6737, 0.8942], ["O", 0.2818, 0.1594, 0.7689], ["O", 0.437, 0.0402, 0.3524], ["O", 0.0472, 0.6133, 0.3883], ["Ti", 0.7587, 0.1142, 0.4837], ["Ti", 0.3066, 0.3502, 0.7936], ["O", 0.4706, 0.0888, 0.6011], ["Hf", 0.3713, 0.1983, 0.5755], ["Ti", 0.5756, 0.6061, 0.7054], ["O", 0.177, 0.8216, 0.3113], ["O", 0.531, 0.6064, 0.3242], ["H", 0.2515, 0.1607, 0.2953], ["H", 0.2134, 0.8604, 0.2759], ["H", 0.0223, 0.2069, 0.2075], ["H", 0.5532, 0.0659, 0.2119], ["H", 0.643, 0.9015, 0.8841], ["H", 0.895, 0.6733, 0.8262], ["H", 0.0596, 0.216, 0.8388], ["H", 0.6839, 0.6149, 0.9017]]}, "structure_after_r2scan": {"lattice_angstrom": [[10.97, 0.0, 0.0], [-5.485, 9.5, 0.0], [0.0, 0.0, 24.613]], "sites_fractional": [["W", 0.1464, 0.6612, 0.0462], ["S", 0.8132, 0.3286, 0.9823], ["S", 0.8131, 0.3277, 0.1102], ["W", 0.313, 0.9944, 0.0458], ["S", 0.9793, 0.6612, 0.9826], ["S", 0.98, 0.6613, 0.1101], ["W", 0.1472, 0.161, 0.0458], ["S", 0.8137, 0.8282, 0.983], ["S", 0.8129, 0.8276, 0.1102], ["W", 0.3121, 0.494, 0.0463], ["S", 0.9795, 0.1609, 0.9823], ["S", 0.98, 0.1602, 0.1089], ["W", 0.4788, 0.8277, 0.0464], ["S", 0.1461, 0.4945, 0.9822], ["S", 0.1459, 0.4946, 0.1101], ["W", 0.4795, 0.3281, 0.0461], ["S", 0.1462, 0.994, 0.9821], ["S", 0.1472, 0.9949, 0.1099], ["W", 0.6461, 0.6611, 0.0463], ["S", 0.3133, 0.3282, 0.9821], ["S", 0.3126, 0.3275, 0.11], ["W", 0.8127, 0.9939, 0.0463], ["S", 0.4783, 0.6608, 0.983], ["S", 0.479, 0.6609, 0.1101], ["W", 0.6466, 0.162, 0.046], ["S", 0.3129, 0.8275, 0.9821], ["S", 0.3125, 0.828, 0.11], ["W", 0.8129, 0.4943, 0.0465], ["S", 0.4798, 0.1617, 0.9821], ["S", 0.4794, 0.1616, 0.1093], ["W", 0.98, 0.8282, 0.0464], ["S", 0.6465, 0.4941, 0.9829], ["S", 0.6459, 0.4944, 0.1102], ["W", 0.9796, 0.3282, 0.0461], ["S", 0.6463, 0.9946, 0.9828], ["S", 0.646, 0.9948, 0.1099], ["Ti", 0.0403, 0.3567, 0.7236], ["O", 0.879, 0.3391, 0.6055], ["O", 0.3872, 0.6909, 0.8011], ["Ti", 0.3738, 0.2914, 0.4536], ["Ti", 0.7794, 0.9955, 0.7189], ["O", 0.4904, 0.0737, 0.2333], ["Ti", 0.6684, 0.4693, 0.7922], ["Ti", 0.8507, 0.811, 0.656], ["O", 0.2019, 0.2835, 0.3094], ["O", 0.5544, 0.376, 0.5125], ["Ti", 0.0451, 0.8832, 0.5364], ["O", 0.4389, 0.4612, 0.4122], ["Ti", 0.0783, 0.0406, 0.7688], ["O", 0.5377, 0.9846, 0.4606], ["O", 0.6921, 0.2477, 0.3133], ["O", 0.6831, 0.4969, 0.719], ["Ti", 0.678, 0.3413, 0.4687], ["O", 0.1098, 0.257, 0.5995], ["O", 0.2903, 0.2091, 0.6511], ["O", 0.1816, 0.3284, 0.444], ["O", 0.0238, 0.2851, 0.224], ["O", 0.0419, 0.866, 0.3929], ["O", 0.4139, 0.024, 0.837], ["O", 0.5479, 0.3092, 0.4131], ["O", 0.7655, 0.9445, 0.4635], ["O", 0.4626, 0.4135, 0.6057], ["O", 0.1673, 0.8163, 0.526], ["O", 0.1753, 0.4378, 0.7763], ["O", 0.4197, 0.8301, 0.7229], ["O", 0.9734, 0.0677, 0.386], ["O", 0.0701, 0.8781, 0.7899], ["O", 0.673, 0.2839, 0.6659], ["O", 0.7828, 0.591, 0.3765], ["O", 0.705, 0.2433, 0.5244], ["O", 0.7134, 0.7993, 0.7126], ["Hf", 0.1413, 0.3468, 0.5244], ["Ti", 0.9331, 0.6634, 0.4192], ["O", 0.6756, 0.0351, 0.7723], ["O", 0.6648, 0.9991, 0.3575], ["Ti", 0.512, 0.6439, 0.8453], ["O", 0.3806, 0.7578, 0.3419], ["O", 0.3615, 0.4698, 0.8537], ["O", 0.0332, 0.6009, 0.6008], ["O", 0.8148, 0.5796, 0.8377], ["Ti", 0.2887, 0.6348, 0.7339], ["O", 0.6783, 0.6422, 0.6379], ["O", 0.3921, 0.4202, 0.7279], ["Ti", 0.7005, 0.2082, 0.7291], ["Hf", 0.5707, 0.8134, 0.5032], ["O", 0.1645, 0.0352, 0.5839], ["O", 0.045, 0.9572, 0.6968], ["Ti", 0.9298, 0.9366, 0.4413], ["O", 0.0491, 0.0299, 0.4928], ["O", 0.2249, 0.5011, 0.3568], ["O", 0.4903, 0.0886, 0.7341], ["O", 0.4994, 0.7472, 0.4265], ["O", 0.373, 0.7742, 0.5212], ["Ti", 0.92, 0.4682, 0.5503], ["Ti", 0.2296, 0.9776, 0.3678], ["O", 0.6648, 0.2915, 0.7891], ["Ti", 0.1786, 0.6455, 0.3361], ["O", 0.1276, 0.195, 0.8264], ["Ti", 0.4147, 0.9408, 0.6643], ["Ti", 0.1263, 0.2363, 0.3795], ["Ti", 0.4468, 0.1663, 0.7922], ["O", 0.9289, 0.6977, 0.6863], ["O", 0.5174, 0.3408, 0.2933], ["O", 0.2847, 0.8782, 0.4207], ["Ti", 0.491, 0.9152, 0.3871], ["O", 0.1526, 0.6811, 0.7437], ["O", 0.2783, 0.0861, 0.2994], ["Ti", 0.0975, 0.8086, 0.7247], ["O", 0.6716, 0.9994, 0.5503], ["O", 0.1138, 0.5464, 0.275], ["O", 0.6279, 0.0189, 0.6661], ["O", 0.6031, 0.6638, 0.5295], ["Ti", 0.4948, 0.1661, 0.2942], ["O", 0.9021, 0.0165, 0.7718], ["Ti", 0.1033, 0.372, 0.286], ["Hf", 0.4831, 0.9105, 0.7985], ["O", 0.8465, 0.5023, 0.4754], ["Hf", 0.291, 0.4051, 0.6511], ["Ti", 0.225, 0.6552, 0.5711], ["O", 0.9008, 0.4192, 0.726], ["O", 0.8603, 0.1915, 0.7066], ["O", 0.5674, 0.8482, 0.8621], ["O", 0.9061, 0.769, 0.4771], ["O", 0.7687, 0.4973, 0.5827], ["O", 0.4304, 0.6194, 0.6786], ["O", 0.2545, 0.1548, 0.4006], ["O", 0.9737, 0.2792, 0.3405], ["Ti", 0.78, 0.1898, 0.3555], ["Ti", 0.093, 0.106, 0.6412], ["O", 0.3253, 0.7813, 0.6238], ["Ti", 0.6222, 0.5354, 0.5694], ["O", 0.1151, 0.2358, 0.7035], ["O", 0.2773, 0.5187, 0.5776], ["O", 0.7603, 0.2339, 0.4259], ["Hf", 0.8421, 0.4897, 0.6624], ["Hf", 0.6855, 0.1536, 0.6037], ["O", 0.9351, 0.2157, 0.5082], ["O", 0.1625, 0.4898, 0.677], ["O", 0.2964, 0.2878, 0.521], ["Ti", 0.3446, 0.9269, 0.4894], ["O", 0.3674, 0.1017, 0.4988], ["O", 0.8783, 0.9964, 0.6484], ["Ti", 0.4155, 0.6096, 0.3733], ["O", 0.599, 0.6122, 0.7872], ["O", 0.0869, 0.5038, 0.5162], ["O", 0.4855, 0.3479, 0.8187], ["O", 0.91, 0.8093, 0.5868], ["O", 0.2527, 0.9273, 0.6879], ["Hf", 0.5831, 0.4669, 0.3556], ["O", 0.6505, 0.6644, 0.8915], ["O", 0.2802, 0.1576, 0.7709], ["O", 0.439, 0.0418, 0.3545], ["O", 0.0507, 0.6113, 0.3898], ["Ti", 0.763, 0.1145, 0.4857], ["Ti", 0.3046, 0.3503, 0.7951], ["O", 0.4731, 0.0888, 0.6026], ["Hf", 0.373, 0.1979, 0.5773], ["Ti", 0.5762, 0.6043, 0.7075], ["O", 0.1808, 0.8223, 0.3137], ["O", 0.537, 0.6094, 0.3265], ["H", 0.2535, 0.1612, 0.2971], ["H", 0.2135, 0.8595, 0.2777], ["H", 0.0061, 0.2074, 0.2007], ["H", 0.5538, 0.0989, 0.2029], ["H", 0.6527, 0.9048, 0.8824], ["H", 0.9025, 0.6645, 0.8296], ["H", 0.0579, 0.2155, 0.8406], ["H", 0.7216, 0.6402, 0.8808]]}, "definitions": "The barrier for holes is the channel's valence edge less the insulator's, and that for electrons is the insulator's conduction edge less the channel's. By our own rule, the glass's valence edge passes over one filled level for every 20 anions, which in oxides usually puts it 0.2 to 0.7 eV under the highest, and with nitrogen can put it further. Its conduction edge passes over up to as many empty levels that are spread over fewer than ten atoms.", "run_times": ["r²SCAN and HSE06 on the channel in our DFT code, 2 runs (3 to 12 atoms): 22 to 28 s each on 16 vCPUs (AMD EPYC, Intel Xeon).", "melt, quench and vibrations of the glass with PET-MAD, 6 runs (105 atoms): 1,801 to 2,863 s each on 4 vCPUs (AMD EPYC).", "r²SCAN relaxation of the glass in our DFT code, 6 runs (105 atoms): 238 to 705 s each on 16 vCPUs (AMD EPYC, Intel Xeon).", "levels of the glass in our DFT code, once with HSE06 and twice with dielectric-dependent PBE0, 6 runs (105 atoms): 349 to 1,155 s each on 16 vCPUs (AMD EPYC, Intel Xeon).", "melt and quench of the film with PET-MAD, 16 runs (132 atoms): 1,575 to 3,360 s each on 4 vCPUs (AMD EPYC).", "relaxation of the sheet on the film with PET-MAD and D3, 16 runs (168 atoms): 406 to 713 s each on 4 vCPUs (AMD EPYC).", "r²SCAN+rVV10 relaxation of the stack in our DFT code, 16 runs (168 atoms): 66 to 275 s each on 16 vCPUs (AMD EPYC, Intel Xeon)."]}